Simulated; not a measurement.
{"material": "amorphous Si₀.₈Y₀.₂O₁.₉ on GaN", "family": "amorphous insulators on GaN and silicon carbide", "design": {"channel": "GaN", "host": "Si", "guest": "Y", "share": 0.2, "nitrogen": 0}, "what": "one periodic stack of amorphous Si₀.₈Y₀.₂O₁.₉ and GaN(0001), with two interfaces", "formula": "Ga120Y8H18N120O85Si32", "method": "Quenched from the melt with the learned potential PET-MAD, and partly relaxed in r²SCAN with the channel's inner planes held. The barriers use this stack's line-up, HSE06 edges for the channel, and dielectric-dependent PBE0 edges for the vibrating glass. The channel is two mirrored halves, whose backs are capped with hydrogen and face each other across a gap.", "check_against_measurements": {"summary": "Barriers for holes were compared with 18 photoemission values from three groups, mostly of simple oxides on GaN. A change of insulator within one group's values was 0.63 eV off, against 1.03 eV for predicting no change, but among the metal oxides alone it was hardly better than predicting no change. Barriers for electrons failed the same check (1.6 eV off, no better than no change), and oxynitrides, the interface's own dipole and the other properties are unchecked.", "properties": {"barrier for holes": {"bar": "missed, with an error in a change of 0.63 eV, where 0.5 was allowed and predicting no change gives 1.03", "least_change_taken_as_resolved": "0.65 eV"}}, "failed": {"barrier for electrons": "an error in a change of 1.63 eV, against a bar of 0.50 and 1.60 for predicting no change"}}, "known_limit": "Against 12 measured cases on GaN and SiC, ten of this method's conduction edges were within about 0.8 eV, as often high as low. MgO's was about 3 eV too low, and that of an oxide of Al and Ti 1.5 eV too high. So a change in the barrier for electrons between insulators was no better than predicting none.", "caveats": ["By our own rule, a cell is partly crystallised if its cations' strongest Bragg peak is over half a perfect crystal's. Glassy ones have 0.15 to 0.4 of it, and some lie between.", "The hybrid's gaps of these glasses can miss those of real films by about 2 eV either way. Silica's is 9.9 eV against a measured 8.9 (Afanas'ev and Stesmans, 2000), and MgO's barriers on GaN are 2.3 eV for holes and 0.1 for electrons, against a measured 1.2 and 2.8 (Supardan and colleagues, 2019)."], "against_photoemission": "This very pair wasn't compared. In the check's SiO₂ on GaN, the barrier for holes is within 0.1 eV of the median of 2 series of measurements (whose values span 1.2 eV). This design may miss by another amount.", "quench_ps": 13.8, "partly_crystallised": false, "strongest_bragg_peak_of_the_cations": 0.227, "barriers_ev": {"electrons": 3.465, "holes": 1.927}, "r2scan_gap_at_one_k_point_ev": 1.534, "largest_force_left_ev_angstrom": 0.044, "structure_from_learned_potential": {"lattice_angstrom": [[9.567, 5.524, 0.0], [-9.567, 5.524, 0.0], [0.0, 0.0, 46.983]], "sites_fractional": [["Ga", 0.0013, 0.5025, 0.5978], ["Ga", 0.1681, 0.8309, 0.5952], ["Ga", 0.9962, 0.9896, 0.5983], ["Ga", 0.1654, 0.3344, 0.5971], ["Ga", 0.3367, 0.6678, 0.5956], ["Ga", 0.326, 0.1603, 0.5977], ["Ga", 0.502, 0.4962, 0.5993], ["Ga", 0.6671, 0.8328, 0.5986], ["Ga", 0.501, 0.9993, 0.5983], ["Ga", 0.6626, 0.3295, 0.5953], ["Ga", 0.8321, 0.6613, 0.5964], ["Ga", 0.833, 0.1716, 0.5982], ["N", 0.1681, 0.6655, 0.5821], ["N", 0.3357, 0.9999, 0.5837], ["N", 0.1588, 0.1622, 0.5847], ["N", 0.3374, 0.4972, 0.5838], ["N", 0.5034, 0.8352, 0.5839], ["N", 0.4943, 0.3273, 0.5838], ["N", 0.6656, 0.6644, 0.5844], ["N", 0.8357, 0.0031, 0.5855], ["N", 0.6661, 0.1653, 0.583], ["N", 0.831, 0.4938, 0.5834], ["N", 0.998, 0.8305, 0.5823], ["N", 0.9985, 0.3336, 0.5834], ["Ga", 0.1666, 0.6662, 0.5414], ["Ga", 0.3343, 0.0003, 0.5422], ["Ga", 0.1651, 0.1659, 0.5425], ["Ga", 0.3343, 0.4994, 0.5423], ["Ga", 0.5008, 0.834, 0.5423], ["Ga", 0.4988, 0.3327, 0.5421], ["Ga", 0.6661, 0.6662, 0.5426], ["Ga", 0.8341, 0.0008, 0.5429], ["Ga", 0.6667, 0.1662, 0.5418], ["Ga", 0.8338, 0.4993, 0.5418], ["Ga", 0.9997, 0.8334, 0.5415], ["Ga", 0.9995, 0.3334, 0.5422], ["N", 0.0, 0.5, 0.5283], ["N", 0.1667, 0.8333, 0.5283], ["N", 0.0, 0.0, 0.5283], ["N", 0.1667, 0.3333, 0.5283], ["N", 0.3333, 0.6667, 0.5283], ["N", 0.3333, 0.1667, 0.5283], ["N", 0.5, 0.5, 0.5283], ["N", 0.6667, 0.8333, 0.5283], ["N", 0.5, 0.0, 0.5283], ["N", 0.6667, 0.3333, 0.5283], ["N", 0.8333, 0.6667, 0.5283], ["N", 0.8333, 0.1667, 0.5283], ["Ga", 0.0, 0.5, 0.4866], ["Ga", 0.1667, 0.8333, 0.4866], ["Ga", 0.0, 0.0, 0.4866], ["Ga", 0.1667, 0.3333, 0.4866], ["Ga", 0.3333, 0.6667, 0.4866], ["Ga", 0.3333, 0.1667, 0.4866], ["Ga", 0.5, 0.5, 0.4866], ["Ga", 0.6667, 0.8333, 0.4866], ["Ga", 0.5, 0.0, 0.4866], ["Ga", 0.6667, 0.3333, 0.4866], ["Ga", 0.8333, 0.6667, 0.4866], ["Ga", 0.8333, 0.1667, 0.4866], ["N", 0.1667, 0.6667, 0.473], ["N", 0.3333, 1.0, 0.473], ["N", 0.1667, 0.1667, 0.473], ["N", 0.3333, 0.5, 0.473], ["N", 0.5, 0.8333, 0.473], ["N", 0.5, 0.3333, 0.473], ["N", 0.6667, 0.6667, 0.473], ["N", 0.8333, 1.0, 0.473], ["N", 0.6667, 0.1667, 0.473], ["N", 0.8333, 0.5, 0.473], ["N", 0.0, 0.8333, 0.473], ["N", 1.0, 0.3333, 0.473], ["Ga", 0.1667, 0.6667, 0.4313], ["Ga", 0.3333, 1.0, 0.4313], ["Ga", 0.1667, 0.1667, 0.4313], ["Ga", 0.3333, 0.5, 0.4313], ["Ga", 0.5, 0.8333, 0.4313], ["Ga", 0.5, 0.3333, 0.4313], ["Ga", 0.6667, 0.6667, 0.4313], ["Ga", 0.8333, 1.0, 0.4313], ["Ga", 0.6667, 0.1667, 0.4313], ["Ga", 0.8333, 0.5, 0.4313], ["Ga", 0.0, 0.8333, 0.4313], ["Ga", 1.0, 0.3333, 0.4313], ["N", 0.0, 0.5, 0.4177], ["N", 0.1667, 0.8333, 0.4177], ["N", 0.0, 0.0, 0.4177], ["N", 0.1667, 0.3333, 0.4177], ["N", 0.3333, 0.6667, 0.4177], ["N", 0.3333, 0.1667, 0.4177], ["N", 0.5, 0.5, 0.4177], ["N", 0.6667, 0.8333, 0.4177], ["N", 0.5, 0.0, 0.4177], ["N", 0.6667, 0.3333, 0.4177], ["N", 0.8333, 0.6667, 0.4177], ["N", 0.8333, 0.1667, 0.4177], ["Ga", 0.0, 0.5, 0.3761], ["Ga", 0.1667, 0.8333, 0.3761], ["Ga", 0.0, 0.0, 0.3761], ["Ga", 0.1667, 0.3333, 0.3761], ["Ga", 0.3333, 0.6667, 0.3761], ["Ga", 0.3333, 0.1667, 0.3761], ["Ga", 0.5, 0.5, 0.3761], ["Ga", 0.6667, 0.8333, 0.3761], ["Ga", 0.5, 0.0, 0.3761], ["Ga", 0.6667, 0.3333, 0.3761], ["Ga", 0.8333, 0.6667, 0.3761], ["Ga", 0.8333, 0.1667, 0.3761], ["N", 0.1667, 0.6667, 0.3624], ["N", 0.3333, 1.0, 0.3624], ["N", 0.1667, 0.1667, 0.3624], ["N", 0.3333, 0.5, 0.3624], ["N", 0.5, 0.8333, 0.3624], ["N", 0.5, 0.3333, 0.3624], ["N", 0.6667, 0.6667, 0.3624], ["N", 0.8333, 1.0, 0.3624], ["N", 0.6667, 0.1667, 0.3624], ["N", 0.8333, 0.5, 0.3624], ["N", 0.0, 0.8333, 0.3624], ["N", 1.0, 0.3333, 0.3624], ["H", 0.3333, 1.0, 0.3407], ["H", 0.1667, 0.1667, 0.3407], ["H", 0.3333, 0.5, 0.3407], ["H", 0.5, 0.8333, 0.3407], ["H", 0.6667, 0.6667, 0.3407], ["H", 0.6667, 0.1667, 0.3407], ["H", 0.8333, 0.5, 0.3407], ["H", 0.0, 0.8333, 0.3407], ["H", 1.0, 0.3333, 0.3407], ["Ga", 0.0034, 0.5007, 0.0068], ["Ga", 0.168, 0.8357, 0.9976], ["Ga", 0.0044, 0.0053, 0.0], ["Ga", 0.1753, 0.3368, 0.0006], ["Ga", 0.3403, 0.6709, 0.0014], ["Ga", 0.3379, 0.1729, 0.001], ["Ga", 0.5067, 0.5058, 0.9984], ["Ga", 0.6736, 0.8374, 0.0028], ["Ga", 0.5042, 0.0052, 0.0005], ["Ga", 0.6716, 0.3362, 0.0026], ["Ga", 0.8423, 0.6754, 0.9979], ["Ga", 0.8388, 0.1692, 0.0004], ["N", 0.1711, 0.6706, 0.0127], ["N", 0.3334, 0.0003, 0.0129], ["N", 0.1723, 0.17, 0.0147], ["N", 0.3398, 0.5042, 0.0135], ["N", 0.5036, 0.8395, 0.0145], ["N", 0.5053, 0.3414, 0.0143], ["N", 0.674, 0.6666, 0.0135], ["N", 0.8381, 0.0035, 0.0148], ["N", 0.6721, 0.1673, 0.0145], ["N", 0.839, 0.5063, 0.0135], ["N", 0.0068, 0.8391, 0.013], ["N", 0.0076, 0.3374, 0.0148], ["Ga", 0.1689, 0.6692, 0.0557], ["Ga", 0.333, 0.9998, 0.0548], ["Ga", 0.1672, 0.1665, 0.0555], ["Ga", 0.3346, 0.5, 0.0552], ["Ga", 0.501, 0.835, 0.0557], ["Ga", 0.5, 0.3349, 0.0555], ["Ga", 0.6674, 0.6655, 0.055], ["Ga", 0.8344, 0.0005, 0.0557], ["Ga", 0.6673, 0.1658, 0.0556], ["Ga", 0.8327, 0.5014, 0.0559], ["Ga", 0.001, 0.8344, 0.0546], ["Ga", 0.0009, 0.3321, 0.0563], ["N", 0.0, 0.5, 0.0689], ["N", 0.1667, 0.8333, 0.0689], ["N", 0.0, 0.0, 0.0689], ["N", 0.1667, 0.3333, 0.0689], ["N", 0.3333, 0.6667, 0.0689], ["N", 0.3333, 0.1667, 0.0689], ["N", 0.5, 0.5, 0.0689], ["N", 0.6667, 0.8333, 0.0689], ["N", 0.5, 0.0, 0.0689], ["N", 0.6667, 0.3333, 0.0689], ["N", 0.8333, 0.6667, 0.0689], ["N", 0.8333, 0.1667, 0.0689], ["Ga", 0.0, 0.5, 0.1106], ["Ga", 0.1667, 0.8333, 0.1106], ["Ga", 0.0, 0.0, 0.1106], ["Ga", 0.1667, 0.3333, 0.1106], ["Ga", 0.3333, 0.6667, 0.1106], ["Ga", 0.3333, 0.1667, 0.1106], ["Ga", 0.5, 0.5, 0.1106], ["Ga", 0.6667, 0.8333, 0.1106], ["Ga", 0.5, 0.0, 0.1106], ["Ga", 0.6667, 0.3333, 0.1106], ["Ga", 0.8333, 0.6667, 0.1106], ["Ga", 0.8333, 0.1667, 0.1106], ["N", 0.1667, 0.6667, 0.1242], ["N", 0.3333, 1.0, 0.1242], ["N", 0.1667, 0.1667, 0.1242], ["N", 0.3333, 0.5, 0.1242], ["N", 0.5, 0.8333, 0.1242], ["N", 0.5, 0.3333, 0.1242], ["N", 0.6667, 0.6667, 0.1242], ["N", 0.8333, 1.0, 0.1242], ["N", 0.6667, 0.1667, 0.1242], ["N", 0.8333, 0.5, 0.1242], ["N", 0.0, 0.8333, 0.1242], ["N", 1.0, 0.3333, 0.1242], ["Ga", 0.1667, 0.6667, 0.1658], ["Ga", 0.3333, 1.0, 0.1658], ["Ga", 0.1667, 0.1667, 0.1658], ["Ga", 0.3333, 0.5, 0.1658], ["Ga", 0.5, 0.8333, 0.1658], ["Ga", 0.5, 0.3333, 0.1658], ["Ga", 0.6667, 0.6667, 0.1658], ["Ga", 0.8333, 1.0, 0.1658], ["Ga", 0.6667, 0.1667, 0.1658], ["Ga", 0.8333, 0.5, 0.1658], ["Ga", 0.0, 0.8333, 0.1658], ["Ga", 1.0, 0.3333, 0.1658], ["N", 0.0, 0.5, 0.1795], ["N", 0.1667, 0.8333, 0.1795], ["N", 0.0, 0.0, 0.1795], ["N", 0.1667, 0.3333, 0.1795], ["N", 0.3333, 0.6667, 0.1795], ["N", 0.3333, 0.1667, 0.1795], ["N", 0.5, 0.5, 0.1795], ["N", 0.6667, 0.8333, 0.1795], ["N", 0.5, 0.0, 0.1795], ["N", 0.6667, 0.3333, 0.1795], ["N", 0.8333, 0.6667, 0.1795], ["N", 0.8333, 0.1667, 0.1795], ["Ga", 0.0, 0.5, 0.2211], ["Ga", 0.1667, 0.8333, 0.2211], ["Ga", 0.0, 0.0, 0.2211], ["Ga", 0.1667, 0.3333, 0.2211], ["Ga", 0.3333, 0.6667, 0.2211], ["Ga", 0.3333, 0.1667, 0.2211], ["Ga", 0.5, 0.5, 0.2211], ["Ga", 0.6667, 0.8333, 0.2211], ["Ga", 0.5, 0.0, 0.2211], ["Ga", 0.6667, 0.3333, 0.2211], ["Ga", 0.8333, 0.6667, 0.2211], ["Ga", 0.8333, 0.1667, 0.2211], ["N", 0.1667, 0.6667, 0.2347], ["N", 0.3333, 1.0, 0.2347], ["N", 0.1667, 0.1667, 0.2347], ["N", 0.3333, 0.5, 0.2347], ["N", 0.5, 0.8333, 0.2347], ["N", 0.5, 0.3333, 0.2347], ["N", 0.6667, 0.6667, 0.2347], ["N", 0.8333, 1.0, 0.2347], ["N", 0.6667, 0.1667, 0.2347], ["N", 0.8333, 0.5, 0.2347], ["N", 0.0, 0.8333, 0.2347], ["N", 1.0, 0.3333, 0.2347], ["H", 0.3333, 1.0, 0.2564], ["H", 0.1667, 0.1667, 0.2564], ["H", 0.3333, 0.5, 0.2564], ["H", 0.5, 0.8333, 0.2564], ["H", 0.6667, 0.6667, 0.2564], ["H", 0.6667, 0.1667, 0.2564], ["H", 0.8333, 0.5, 0.2564], ["H", 0.0, 0.8333, 0.2564], ["H", 1.0, 0.3333, 0.2564], ["O", 0.1903, 0.8496, 0.7274], ["O", 0.9659, 0.8676, 0.7233], ["O", 0.8923, 0.1826, 0.8687], ["O", 0.0392, 0.8622, 0.9141], ["O", 0.1336, 0.2146, 0.7377], ["Y", 0.6449, 0.9511, 0.7602], ["O", 0.4127, 0.3378, 0.8229], ["Si", 0.9829, 0.4328, 0.7344], ["O", 0.4417, 0.271, 0.6773], ["O", 0.6648, 0.1859, 0.6837], ["O", 0.2464, 0.1244, 0.901], ["O", 0.7718, 0.9929, 0.9098], ["Si", 0.5202, 0.192, 0.9511], ["Si", 0.5177, 0.6918, 0.9504], ["O", 0.3616, 0.5292, 0.7191], ["O", 0.2972, 0.6776, 0.8818], ["O", 0.5612, 0.1604, 0.8419], ["Si", 0.947, 0.881, 0.7988], ["O", 0.3177, 0.2516, 0.7716], ["O", 0.1453, 0.5614, 0.7323], ["O", 0.6054, 0.3185, 0.725], ["O", 0.9535, 0.3535, 0.8241], ["Si", 0.5772, 0.3883, 0.6578], ["O", 0.0282, 0.1975, 0.9169], ["O", 0.0633, 0.8334, 0.8075], ["O", 0.889, 0.9153, 0.8266], ["O", 0.5199, 0.2279, 0.9185], ["O", 0.6628, 0.3116, 0.9648], ["O", 0.5602, 0.7318, 0.7923], ["O", 0.2687, 0.8845, 0.8927], ["Si", 0.7338, 0.4764, 0.7144], ["Si", 0.114, 0.9841, 0.8897], ["Si", 0.1391, 0.1874, 0.7705], ["O", 0.2701, 0.8196, 0.837], ["Si", 0.4606, 0.329, 0.7907], ["O", 0.0411, 0.5212, 0.636], ["O", 0.9569, 0.91, 0.6402], ["Si", 0.6039, 0.169, 0.7163], ["O", 0.056, 0.6664, 0.8661], ["O", 0.8692, 0.0387, 0.6739], ["Y", 0.3708, 0.7481, 0.7978], ["O", 0.3309, 0.041, 0.8109], ["Si", 0.7949, 0.7776, 0.7176], ["O", 0.3135, 0.4771, 0.9076], ["Si", 0.616, 0.8955, 0.8965], ["O", 0.624, 0.5905, 0.8311], ["Si", 0.8117, 0.8927, 0.6588], ["O", 0.6865, 0.844, 0.6368], ["O", 0.6278, 0.8252, 0.8683], ["Y", 0.3388, 0.3308, 0.7201], ["Si", 0.273, 0.1624, 0.6679], ["O", 0.3847, 0.5308, 0.8526], ["Si", 0.6618, 0.1682, 0.6496], ["O", 0.1627, 0.9677, 0.8567], ["Si", 0.6391, 0.6425, 0.7956], ["O", 0.4974, 0.5365, 0.9578], ["O", 0.6359, 0.3015, 0.6373], ["Si", 0.9595, 0.3442, 0.8582], ["O", 0.4875, 0.0312, 0.9603], ["O", 0.4829, 0.3792, 0.8763], ["O", 0.9642, 0.3921, 0.7685], ["O", 0.1577, 0.3692, 0.6355], ["Si", 0.2663, 0.5924, 0.7087], ["O", 0.1715, 0.3136, 0.9618], ["O", 0.8782, 0.4921, 0.7257], ["O", 0.3284, 0.6537, 0.6342], ["Si", 0.5068, 0.1094, 0.8103], ["Si", 0.9212, 0.5684, 0.8864], ["O", 0.1824, 0.5122, 0.6796], ["Si", 0.0124, 0.7431, 0.9378], ["O", 0.351, 0.7612, 0.7033], ["O", 0.1609, 0.8039, 0.9572], ["O", 0.9878, 0.6058, 0.9194], ["O", 0.5456, 0.2449, 0.7898], ["O", 0.656, 0.8128, 0.965], ["Si", 0.2795, 0.5202, 0.8779], ["O", 0.7699, 0.7746, 0.6833], ["O", 0.2728, 0.1357, 0.635], ["Y", 0.3691, 0.3319, 0.9218], ["O", 0.5597, 0.49, 0.7796], ["Si", 0.1846, 0.526, 0.6451], ["O", 0.534, 0.0297, 0.6367], ["O", 0.5424, 0.9923, 0.7997], ["O", 0.8869, 0.6977, 0.9601], ["O", 0.8156, 0.2066, 0.6374], ["Y", 0.785, 0.7748, 0.86], ["Si", 0.3475, 0.8732, 0.7253], ["Y", 0.4466, 0.1262, 0.8788], ["O", 0.383, 0.2025, 0.9628], ["O", 0.9548, 0.3098, 0.7135], ["O", 0.8893, 0.1946, 0.9634], ["O", 0.1504, 0.8338, 0.6332], ["Si", 0.0961, 0.8797, 0.705], ["O", 0.8649, 0.6473, 0.634], ["Si", 0.2207, 0.7592, 0.8697], ["O", 0.5223, 0.7608, 0.9193], ["Y", 0.0044, 0.2521, 0.675], ["O", 0.8058, 0.7359, 0.7873], ["O", 0.0197, 0.7619, 0.6806], ["Y", 0.3641, 0.8425, 0.9299], ["Si", 0.1997, 0.9182, 0.8268], ["O", 0.4439, 0.0371, 0.7164], ["O", 0.2064, 0.251, 0.6813], ["O", 0.1915, 0.5512, 0.8011], ["Si", 0.9159, 0.0969, 0.8935], ["O", 0.3746, 0.692, 0.9624], ["O", 0.53, 0.9778, 0.8988], ["Si", 0.4787, 0.4561, 0.8475], ["O", 0.0124, 0.0385, 0.9621], ["O", 0.7008, 0.4717, 0.6805], ["Si", 0.0574, 0.3993, 0.7958], ["O", 0.5311, 0.4726, 0.6374], ["O", 0.7249, 0.8464, 0.7364], ["Si", 0.0002, 0.7797, 0.647], ["O", 0.9743, 0.9963, 0.8814], ["O", 0.0389, 0.0228, 0.7798], ["O", 0.8097, 0.6169, 0.8823], ["O", 0.405, 0.8431, 0.7551], ["O", 0.2054, 0.0258, 0.689], ["O", 0.1061, 0.2809, 0.7925], ["O", 0.727, 0.6103, 0.7266], ["Si", 0.0198, 0.1818, 0.9513], ["O", 0.6873, 0.1336, 0.7391], ["O", 0.121, 0.421, 0.8681], ["O", 0.8799, 0.4105, 0.8766]]}, "structure_after_r2scan": {"lattice_angstrom": [[9.567, 5.524, 0.0], [-9.567, 5.524, 0.0], [0.0, 0.0, 46.983]], "sites_fractional": [["Ga", 0.9984, 0.5007, 0.5973], ["Ga", 0.1653, 0.8295, 0.5953], ["Ga", 0.9938, 0.9886, 0.5981], ["Ga", 0.1622, 0.3325, 0.5971], ["Ga", 0.3331, 0.6652, 0.596], ["Ga", 0.323, 0.1591, 0.5978], ["Ga", 0.4997, 0.4948, 0.5989], ["Ga", 0.6646, 0.8311, 0.5981], ["Ga", 0.4984, 0.9976, 0.5979], ["Ga", 0.6598, 0.3279, 0.5953], ["Ga", 0.8298, 0.66, 0.5961], ["Ga", 0.8306, 0.1705, 0.598], ["N", 0.1659, 0.6646, 0.582], ["N", 0.333, 0.9988, 0.5838], ["N", 0.1569, 0.1614, 0.5844], ["N", 0.3349, 0.4955, 0.5838], ["N", 0.5, 0.8327, 0.5839], ["N", 0.492, 0.3256, 0.5837], ["N", 0.6634, 0.6629, 0.5842], ["N", 0.8333, 0.002, 0.5853], ["N", 0.6637, 0.1642, 0.5829], ["N", 0.8282, 0.4923, 0.5832], ["N", 0.9957, 0.8297, 0.5821], ["N", 0.996, 0.3322, 0.5831], ["Ga", 0.1665, 0.6663, 0.5415], ["Ga", 0.334, 0.0003, 0.5423], ["Ga", 0.1648, 0.1659, 0.5425], ["Ga", 0.334, 0.4992, 0.5424], ["Ga", 0.5001, 0.8336, 0.5423], ["Ga", 0.4984, 0.3325, 0.5422], ["Ga", 0.6659, 0.666, 0.5425], ["Ga", 0.834, 0.0009, 0.5429], ["Ga", 0.6665, 0.1662, 0.5418], ["Ga", 0.8333, 0.499, 0.5418], ["Ga", 0.9995, 0.8334, 0.5415], ["Ga", 0.9992, 0.3332, 0.5421], ["N", 0.0, 0.5, 0.5283], ["N", 0.1667, 0.8333, 0.5283], ["N", 0.0, 0.0, 0.5283], ["N", 0.1667, 0.3333, 0.5283], ["N", 0.3333, 0.6667, 0.5283], ["N", 0.3333, 0.1667, 0.5283], ["N", 0.5, 0.5, 0.5283], ["N", 0.6667, 0.8333, 0.5283], ["N", 0.5, 0.0, 0.5283], ["N", 0.6667, 0.3333, 0.5283], ["N", 0.8333, 0.6667, 0.5283], ["N", 0.8333, 0.1667, 0.5283], ["Ga", 0.0, 0.5, 0.4866], ["Ga", 0.1667, 0.8333, 0.4866], ["Ga", 0.0, 0.0, 0.4866], ["Ga", 0.1667, 0.3333, 0.4866], ["Ga", 0.3333, 0.6667, 0.4866], ["Ga", 0.3333, 0.1667, 0.4866], ["Ga", 0.5, 0.5, 0.4866], ["Ga", 0.6667, 0.8333, 0.4866], ["Ga", 0.5, 0.0, 0.4866], ["Ga", 0.6667, 0.3333, 0.4866], ["Ga", 0.8333, 0.6667, 0.4866], ["Ga", 0.8333, 0.1667, 0.4866], ["N", 0.1667, 0.6667, 0.473], ["N", 0.3333, 1.0, 0.473], ["N", 0.1667, 0.1667, 0.473], ["N", 0.3333, 0.5, 0.473], ["N", 0.5, 0.8333, 0.473], ["N", 0.5, 0.3333, 0.473], ["N", 0.6667, 0.6667, 0.473], ["N", 0.8333, 1.0, 0.473], ["N", 0.6667, 0.1667, 0.473], ["N", 0.8333, 0.5, 0.473], ["N", 0.0, 0.8333, 0.473], ["N", 1.0, 0.3333, 0.473], ["Ga", 0.1667, 0.6667, 0.4313], ["Ga", 0.3333, 1.0, 0.4313], ["Ga", 0.1667, 0.1667, 0.4313], ["Ga", 0.3333, 0.5, 0.4313], ["Ga", 0.5, 0.8333, 0.4313], ["Ga", 0.5, 0.3333, 0.4313], ["Ga", 0.6667, 0.6667, 0.4313], ["Ga", 0.8333, 1.0, 0.4313], ["Ga", 0.6667, 0.1667, 0.4313], ["Ga", 0.8333, 0.5, 0.4313], ["Ga", 0.0, 0.8333, 0.4313], ["Ga", 1.0, 0.3333, 0.4313], ["N", 0.0, 0.5, 0.4177], ["N", 0.1667, 0.8333, 0.4177], ["N", 0.0, 0.0, 0.4177], ["N", 0.1667, 0.3333, 0.4177], ["N", 0.3333, 0.6667, 0.4177], ["N", 0.3333, 0.1667, 0.4177], ["N", 0.5, 0.5, 0.4177], ["N", 0.6667, 0.8333, 0.4177], ["N", 0.5, 0.0, 0.4177], ["N", 0.6667, 0.3333, 0.4177], ["N", 0.8333, 0.6667, 0.4177], ["N", 0.8333, 0.1667, 0.4177], ["Ga", 0.0, 0.5, 0.3761], ["Ga", 0.1667, 0.8333, 0.3761], ["Ga", 0.0, 0.0, 0.3761], ["Ga", 0.1667, 0.3333, 0.3761], ["Ga", 0.3333, 0.6667, 0.3761], ["Ga", 0.3333, 0.1667, 0.3761], ["Ga", 0.5, 0.5, 0.3761], ["Ga", 0.6667, 0.8333, 0.3761], ["Ga", 0.5, 0.0, 0.3761], ["Ga", 0.6667, 0.3333, 0.3761], ["Ga", 0.8333, 0.6667, 0.3761], ["Ga", 0.8333, 0.1667, 0.3761], ["N", 0.1667, 0.6667, 0.3624], ["N", 0.3333, 1.0, 0.3624], ["N", 0.1667, 0.1667, 0.3624], ["N", 0.3333, 0.5, 0.3624], ["N", 0.5, 0.8333, 0.3624], ["N", 0.5, 0.3333, 0.3624], ["N", 0.6667, 0.6667, 0.3624], ["N", 0.8333, 1.0, 0.3624], ["N", 0.6667, 0.1667, 0.3624], ["N", 0.8333, 0.5, 0.3624], ["N", 0.0, 0.8333, 0.3624], ["N", 1.0, 0.3333, 0.3624], ["H", 0.3333, 1.0, 0.3407], ["H", 0.1667, 0.1667, 0.3407], ["H", 0.3333, 0.5, 0.3407], ["H", 0.5, 0.8333, 0.3407], ["H", 0.6667, 0.6667, 0.3407], ["H", 0.6667, 0.1667, 0.3407], ["H", 0.8333, 0.5, 0.3407], ["H", 0.0, 0.8333, 0.3407], ["H", 1.0, 0.3333, 0.3407], ["Ga", 0.0022, 0.5006, 0.0064], ["Ga", 0.1661, 0.8356, 0.9973], ["Ga", 0.0031, 0.0059, 0.9995], ["Ga", 0.1734, 0.3369, 0.0001], ["Ga", 0.3385, 0.6706, 0.0012], ["Ga", 0.3362, 0.1727, 0.0004], ["Ga", 0.5049, 0.5057, 0.9979], ["Ga", 0.6718, 0.8374, 0.002], ["Ga", 0.5022, 0.0045, 0.9998], ["Ga", 0.6696, 0.3355, 0.0017], ["Ga", 0.8404, 0.6755, 0.9976], ["Ga", 0.8367, 0.1689, 0.0], ["N", 0.1698, 0.6709, 0.0126], ["N", 0.3321, 0.0004, 0.0126], ["N", 0.1714, 0.1704, 0.0144], ["N", 0.3384, 0.504, 0.0134], ["N", 0.5022, 0.8396, 0.0143], ["N", 0.5039, 0.3412, 0.0139], ["N", 0.6724, 0.667, 0.0133], ["N", 0.8365, 0.0031, 0.0145], ["N", 0.6701, 0.167, 0.0141], ["N", 0.8371, 0.5058, 0.0131], ["N", 0.0054, 0.8393, 0.0128], ["N", 0.0058, 0.337, 0.0147], ["Ga", 0.1687, 0.6693, 0.0556], ["Ga", 0.3328, 0.9999, 0.0546], ["Ga", 0.1672, 0.1666, 0.0553], ["Ga", 0.3344, 0.4998, 0.055], ["Ga", 0.5009, 0.8352, 0.0555], ["Ga", 0.4998, 0.335, 0.0551], ["Ga", 0.6672, 0.6657, 0.0548], ["Ga", 0.8341, 0.0004, 0.0554], ["Ga", 0.667, 0.1657, 0.0554], ["Ga", 0.8322, 0.5013, 0.0556], ["Ga", 0.0008, 0.8346, 0.0545], ["Ga", 0.0008, 0.3321, 0.0561], ["N", 0.0, 0.5, 0.0689], ["N", 0.1667, 0.8333, 0.0689], ["N", 0.0, 0.0, 0.0689], ["N", 0.1667, 0.3333, 0.0689], ["N", 0.3333, 0.6667, 0.0689], ["N", 0.3333, 0.1667, 0.0689], ["N", 0.5, 0.5, 0.0689], ["N", 0.6667, 0.8333, 0.0689], ["N", 0.5, 0.0, 0.0689], ["N", 0.6667, 0.3333, 0.0689], ["N", 0.8333, 0.6667, 0.0689], ["N", 0.8333, 0.1667, 0.0689], ["Ga", 0.0, 0.5, 0.1106], ["Ga", 0.1667, 0.8333, 0.1106], ["Ga", 0.0, 0.0, 0.1106], ["Ga", 0.1667, 0.3333, 0.1106], ["Ga", 0.3333, 0.6667, 0.1106], ["Ga", 0.3333, 0.1667, 0.1106], ["Ga", 0.5, 0.5, 0.1106], ["Ga", 0.6667, 0.8333, 0.1106], ["Ga", 0.5, 0.0, 0.1106], ["Ga", 0.6667, 0.3333, 0.1106], ["Ga", 0.8333, 0.6667, 0.1106], ["Ga", 0.8333, 0.1667, 0.1106], ["N", 0.1667, 0.6667, 0.1242], ["N", 0.3333, 1.0, 0.1242], ["N", 0.1667, 0.1667, 0.1242], ["N", 0.3333, 0.5, 0.1242], ["N", 0.5, 0.8333, 0.1242], ["N", 0.5, 0.3333, 0.1242], ["N", 0.6667, 0.6667, 0.1242], ["N", 0.8333, 1.0, 0.1242], ["N", 0.6667, 0.1667, 0.1242], ["N", 0.8333, 0.5, 0.1242], ["N", 0.0, 0.8333, 0.1242], ["N", 1.0, 0.3333, 0.1242], ["Ga", 0.1667, 0.6667, 0.1658], ["Ga", 0.3333, 1.0, 0.1658], ["Ga", 0.1667, 0.1667, 0.1658], ["Ga", 0.3333, 0.5, 0.1658], ["Ga", 0.5, 0.8333, 0.1658], ["Ga", 0.5, 0.3333, 0.1658], ["Ga", 0.6667, 0.6667, 0.1658], ["Ga", 0.8333, 1.0, 0.1658], ["Ga", 0.6667, 0.1667, 0.1658], ["Ga", 0.8333, 0.5, 0.1658], ["Ga", 0.0, 0.8333, 0.1658], ["Ga", 1.0, 0.3333, 0.1658], ["N", 0.0, 0.5, 0.1795], ["N", 0.1667, 0.8333, 0.1795], ["N", 0.0, 0.0, 0.1795], ["N", 0.1667, 0.3333, 0.1795], ["N", 0.3333, 0.6667, 0.1795], ["N", 0.3333, 0.1667, 0.1795], ["N", 0.5, 0.5, 0.1795], ["N", 0.6667, 0.8333, 0.1795], ["N", 0.5, 0.0, 0.1795], ["N", 0.6667, 0.3333, 0.1795], ["N", 0.8333, 0.6667, 0.1795], ["N", 0.8333, 0.1667, 0.1795], ["Ga", 0.0, 0.5, 0.2211], ["Ga", 0.1667, 0.8333, 0.2211], ["Ga", 0.0, 0.0, 0.2211], ["Ga", 0.1667, 0.3333, 0.2211], ["Ga", 0.3333, 0.6667, 0.2211], ["Ga", 0.3333, 0.1667, 0.2211], ["Ga", 0.5, 0.5, 0.2211], ["Ga", 0.6667, 0.8333, 0.2211], ["Ga", 0.5, 0.0, 0.2211], ["Ga", 0.6667, 0.3333, 0.2211], ["Ga", 0.8333, 0.6667, 0.2211], ["Ga", 0.8333, 0.1667, 0.2211], ["N", 0.1667, 0.6667, 0.2347], ["N", 0.3333, 1.0, 0.2347], ["N", 0.1667, 0.1667, 0.2347], ["N", 0.3333, 0.5, 0.2347], ["N", 0.5, 0.8333, 0.2347], ["N", 0.5, 0.3333, 0.2347], ["N", 0.6667, 0.6667, 0.2347], ["N", 0.8333, 1.0, 0.2347], ["N", 0.6667, 0.1667, 0.2347], ["N", 0.8333, 0.5, 0.2347], ["N", 0.0, 0.8333, 0.2347], ["N", 1.0, 0.3333, 0.2347], ["H", 0.3333, 1.0, 0.2564], ["H", 0.1667, 0.1667, 0.2564], ["H", 0.3333, 0.5, 0.2564], ["H", 0.5, 0.8333, 0.2564], ["H", 0.6667, 0.6667, 0.2564], ["H", 0.6667, 0.1667, 0.2564], ["H", 0.8333, 0.5, 0.2564], ["H", 0.0, 0.8333, 0.2564], ["H", 1.0, 0.3333, 0.2564], ["O", 0.1822, 0.8483, 0.7275], ["O", 0.9524, 0.8584, 0.7229], ["O", 0.8784, 0.1765, 0.8689], ["O", 0.0308, 0.8608, 0.9138], ["O", 0.1139, 0.2011, 0.737], ["Y", 0.6355, 0.9441, 0.7605], ["O", 0.3945, 0.329, 0.8235], ["Si", 0.9686, 0.4301, 0.7351], ["O", 0.4339, 0.2668, 0.6768], ["O", 0.6592, 0.1812, 0.6836], ["O", 0.2384, 0.1198, 0.8977], ["O", 0.7619, 0.989, 0.9102], ["Si", 0.5144, 0.1875, 0.9505], ["Si", 0.5115, 0.6889, 0.9501], ["O", 0.3442, 0.5218, 0.7196], ["O", 0.2851, 0.6711, 0.8821], ["O", 0.5399, 0.1487, 0.8406], ["Si", 0.9271, 0.864, 0.7973], ["O", 0.2928, 0.2413, 0.7724], ["O", 0.131, 0.5583, 0.7324], ["O", 0.5945, 0.3103, 0.7245], ["O", 0.9387, 0.349, 0.8247], ["Si", 0.5703, 0.3837, 0.6577], ["O", 0.0205, 0.1933, 0.9166], ["O", 0.0426, 0.8155, 0.8061], ["O", 0.8691, 0.8991, 0.8251], ["O", 0.5125, 0.2208, 0.9177], ["O", 0.6573, 0.3076, 0.964], ["O", 0.5436, 0.721, 0.7911], ["O", 0.2583, 0.8779, 0.8917], ["Si", 0.7206, 0.4698, 0.7146], ["Si", 0.1005, 0.9785, 0.8886], ["Si", 0.1145, 0.1717, 0.7699], ["O", 0.2514, 0.8058, 0.8362], ["Si", 0.4368, 0.3169, 0.791], ["O", 0.0339, 0.5179, 0.6354], ["O", 0.9495, 0.9054, 0.6403], ["Si", 0.5941, 0.1618, 0.7159], ["O", 0.0428, 0.6542, 0.8659], ["O", 0.8602, 0.0334, 0.6738], ["Y", 0.3529, 0.7343, 0.7957], ["O", 0.3058, 0.0266, 0.8105], ["Si", 0.7815, 0.7698, 0.7173], ["O", 0.303, 0.4696, 0.9074], ["Si", 0.608, 0.8901, 0.8965], ["O", 0.6088, 0.5821, 0.8304], ["Si", 0.8037, 0.8874, 0.6588], ["O", 0.681, 0.8404, 0.6362], ["O", 0.6209, 0.8246, 0.8677], ["Y", 0.322, 0.3244, 0.7209], ["Si", 0.265, 0.1592, 0.668], ["O", 0.3702, 0.5246, 0.8522], ["Si", 0.6562, 0.1645, 0.6495], ["O", 0.1313, 0.9425, 0.8559], ["Si", 0.6206, 0.6303, 0.7949], ["O", 0.4938, 0.5349, 0.9575], ["O", 0.6292, 0.2969, 0.6371], ["Si", 0.946, 0.3387, 0.8587], ["O", 0.4816, 0.0264, 0.9596], ["O", 0.4761, 0.3799, 0.8764], ["O", 0.947, 0.3889, 0.769], ["O", 0.1464, 0.362, 0.6354], ["Si", 0.2502, 0.5859, 0.7088], ["O", 0.1648, 0.3145, 0.9614], ["O", 0.8666, 0.4913, 0.7259], ["O", 0.3191, 0.6451, 0.6343], ["Si", 0.4813, 0.0949, 0.8093], ["Si", 0.9095, 0.5619, 0.887], ["O", 0.168, 0.5034, 0.6798], ["Si", 0.0049, 0.7429, 0.9376], ["O", 0.3324, 0.7529, 0.7016], ["O", 0.1539, 0.8026, 0.9568], ["O", 0.981, 0.6053, 0.9195], ["O", 0.518, 0.2293, 0.7887], ["O", 0.6496, 0.8124, 0.9643], ["Si", 0.2667, 0.5132, 0.878], ["O", 0.759, 0.7674, 0.6829], ["O", 0.2642, 0.1338, 0.6349], ["Y", 0.3654, 0.3273, 0.9198], ["O", 0.5365, 0.4768, 0.7793], ["Si", 0.1743, 0.5189, 0.6453], ["O", 0.5291, 0.0266, 0.6363], ["O", 0.5168, 0.9782, 0.7987], ["O", 0.8784, 0.6988, 0.9596], ["O", 0.8098, 0.2032, 0.6371], ["Y", 0.7731, 0.767, 0.8596], ["Si", 0.3372, 0.867, 0.7241], ["Y", 0.4376, 0.1122, 0.8787], ["O", 0.3775, 0.1989, 0.9619], ["O", 0.9414, 0.3079, 0.714], ["O", 0.8826, 0.1926, 0.9629], ["O", 0.1438, 0.8306, 0.633], ["Si", 0.0857, 0.8749, 0.7051], ["O", 0.8599, 0.6446, 0.6336], ["Si", 0.2072, 0.75, 0.8693], ["O", 0.5143, 0.7536, 0.9186], ["Y", 0.9938, 0.2466, 0.6763], ["O", 0.7861, 0.7203, 0.7855], ["O", 0.0136, 0.7574, 0.6805], ["Y", 0.3527, 0.8343, 0.929], ["Si", 0.1763, 0.9004, 0.8261], ["O", 0.435, 0.0292, 0.7143], ["O", 0.1993, 0.249, 0.6812], ["O", 0.1799, 0.534, 0.8001], ["Si", 0.9049, 0.0928, 0.8937], ["O", 0.3681, 0.6886, 0.962], ["O", 0.5193, 0.9697, 0.8985], ["Si", 0.465, 0.4506, 0.8474], ["O", 0.009, 0.0387, 0.9616], ["O", 0.6942, 0.4662, 0.6803], ["Si", 0.0382, 0.3873, 0.7959], ["O", 0.527, 0.4686, 0.6368], ["O", 0.7119, 0.8404, 0.7356], ["Si", 0.9942, 0.7766, 0.6471], ["O", 0.9618, 0.9928, 0.8807], ["O", 0.0181, 0.0054, 0.7783], ["O", 0.7987, 0.611, 0.8826], ["O", 0.3957, 0.8331, 0.7532], ["O", 0.1932, 0.0215, 0.6888], ["O", 0.0711, 0.2585, 0.7914], ["O", 0.7088, 0.602, 0.7261], ["Si", 0.0145, 0.1817, 0.951], ["O", 0.674, 0.1238, 0.7391], ["O", 0.1082, 0.4147, 0.8681], ["O", 0.8659, 0.4031, 0.8775]]}, "definitions": "The barrier for holes is the channel's valence edge less the insulator's, and that for electrons is the insulator's conduction edge less the channel's. By our own rule, the glass's valence edge passes over one filled level for every 20 anions, which in oxides usually puts it 0.2 to 0.7 eV under the highest, and with nitrogen can put it further. Its conduction edge passes over up to as many empty levels that are spread over fewer than ten atoms.", "run_times": ["r²SCAN and HSE06 on the channel's crystal (4 atoms): 11 s on 16 vCPUs (Intel Xeon).", "melt, quench and vibrations of the glass with PET-MAD, 6 runs (116 atoms): 2,917 to 3,143 s each on 4 vCPUs (AMD EPYC).", "r²SCAN relaxation of the glass in the DFT code, 6 runs (116 atoms): 120 to 729 s each on 16 vCPUs (AMD EPYC, Intel Xeon).", "levels of the glass in the DFT code, once with HSE06 and twice with dielectric-dependent PBE0, 6 runs (116 atoms): 244 to 573 s each on 16 vCPUs (AMD EPYC, Intel Xeon).", "melt and quench of the insulator on the channel with PET-MAD, 10 runs (293 atoms): 871 to 1,643 s each on 16 vCPUs (AMD EPYC, Intel Xeon).", "r²SCAN relaxation of the stack in the DFT code, 10 runs (383 atoms): 288 to 1,454 s each on 16 vCPUs (AMD EPYC, Intel Xeon)."]}